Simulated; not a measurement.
{"material": "amorphous SnO₂", "defect": "interstitial O", "method": "These results are calculated by density functional theory, in the hybrid HSE06 unless a key names another functional. The film is modelled by 6 periodic cells, with no surface, which were chosen from 8 for a low energy and a wide gap. First the learned potential PET-MAD-S 1.6 quenched them from the melt at about 60 K/ps, with springs to keep hot anions from pairing. r²SCAN then aged each by keeping whichever of over 100 local disturbances lowered it, and r²SCAN+rVV10 relaxed it to zero stress. Plain r²SCAN then relaxed its atoms once more. Each site is a random hollow of a cell. The film only relaxes about the defect, and isn't melted or annealed with it. The search can move the defect by a bond or more, and to another place at each charge. Our plane-wave PAW DFT code relaxed each charge at fixed volume and spin, first in r²SCAN (500 eV) from distorted starts and from the neighbouring charges' structures, and then in HSE06 (450 eV) from the best of those, at the k-point (¼, ¼, ¼), with Γ too for the band edges. Spin–orbit coupling and zero-point motion are left out. Charged cells have Kumagai and Oba's correction, and vertical levels that of Gake et al., both in our own code, with the film's dielectric constants from perturbation theory in r²SCAN, at Γ in one to three of its cells.", "known_error": "In our tests, mostly on vacancies, H and main-group guests in oxides and nitrides, a site's thermodynamic level in HSE06 moved by 0.05 eV in VASP at the same structures (root mean square), by 0.2 in a cell four times as large, and by 0.2 with 60% more starts, which moved a mean of six sites by 0.1. Most hardly moved, and a few by 1 eV or more. Those starts moved HSE06's vertical levels by 0.4 eV, and formation energies in both HSE06 and r²SCAN by 0.2, apart from two sites in Si₃N₄. Where we compared them, HSE06's gaps of such cells lay from about 1.5 eV under measured ones (SiO₂ and AlN) to about 1 over (Nb₂O₅), so whether a level near an edge is in a real film's gap isn't settled.", "check_against_measurements": "In HSE06, eleven vertical levels in amorphous oxides were 0.9 eV from measured absorption, photoemission and detrapping energies (root mean square), which misses our bar of 0.6, though an absorption also has the attraction that these leave out. The error in a change was 1.2 eV, against 2.1 for predicting none. HSE06's thermodynamic levels in two silicate glasses failed against redox potentials in melts: under 80% of pairs were in order, and changes were worse than predicting none. A melt compensates each charge and these cells don't, and the errors follow the defect's charge, by about 1 eV for each unit.", "definitions": "A level is the Fermi level at which two relaxed charges are equal in energy, whatever barrier lies between them. A vertical level keeps the atoms of its first charge, and has no attraction between electron and hole. Each method's edges are its own highest filled and lowest empty levels of the same cell with nothing added. They can be tail states, and they and the film's own traps can lie on the miscoordinated atoms that a fast quench leaves. U is the level at which a charge gains an electron less that at which it loses one. It is given only at sites where every carrier is on or beside the defect, so its mean needn't be the difference of the mean levels. A carrier counts as spread if under about half of it lies in a sphere of 15 atoms' volume. So small a cell can't hold a shallow, hydrogen-like state. A state with no unpaired electron is spin-restricted. Each method has its own state of each charge, which is the lowest that it found, except that one with a spread carrier has to be 0.7 eV lower to count, and one with a carrier trapped elsewhere 0.5 eV. Charges that weren't tried can be lower, as the film itself can trap further carriers. A bond is any contact within 0.45 Å of the covalent radii's sum that no third atom bridges at over 80°. Formation energies have the Fermi level at the method's own valence edge, and exchange atoms with O₂ molecules. They leave out what the glass itself gained, where undoing the defect shows a gain.", "charges_tried": ["+1", "0", "−1", "−2"], "sites": 6, "levels": [{"charges": "+1/0", "above_valence_edge_in_hse06_ev": {"mean": 1.46, "standard_deviation": 0.38, "sites": 6}, "below_conduction_edge_in_hse06_ev": {"mean": 0.84, "standard_deviation": 0.38, "sites": 6}, "above_valence_edge_by_site_in_hse06_ev": [1.69, 1.05, 0.98, 1.56, 1.99, 1.52], "above_valence_edge_in_r2scan_ev": {"mean": 0.58, "standard_deviation": 0.39, "sites": 6}}, {"charges": "0/−1", "above_valence_edge_in_hse06_ev": {"mean": 2.39, "standard_deviation": 0.31, "sites": 6}, "below_conduction_edge_in_hse06_ev": {"mean": -0.08, "standard_deviation": 0.35, "sites": 6}, "above_valence_edge_by_site_in_hse06_ev": [1.98, 2.41, 2.16, 2.27, 2.81, 2.69], "above_valence_edge_in_r2scan_ev": {"mean": 1.27, "standard_deviation": 0.26, "sites": 6}, "notes_on_hse06": ["At 4 of the 6 sites it lies above the conduction edge, so charge −1 is at best metastable."]}, {"charges": "−1/−2", "above_valence_edge_in_hse06_ev": {"mean": 1.56, "standard_deviation": 0.24, "sites": 6}, "below_conduction_edge_in_hse06_ev": {"mean": 0.75, "standard_deviation": 0.19, "sites": 6}, "above_valence_edge_by_site_in_hse06_ev": [1.63, 1.3, 1.82, 1.3, 1.83, 1.47], "above_valence_edge_in_r2scan_ev": {"mean": 0.75, "standard_deviation": 0.21, "sites": 6}, "notes_on_hse06": ["At 1 of the 6 sites neither charge is the lowest anywhere in the gap."]}, {"charges": "0/−2", "above_valence_edge_in_hse06_ev": {"mean": 1.97, "standard_deviation": 0.2, "sites": 6}, "below_conduction_edge_in_hse06_ev": {"mean": 0.33, "standard_deviation": 0.2, "sites": 6}, "above_valence_edge_by_site_in_hse06_ev": [1.81, 1.85, 1.99, 1.78, 2.32, 2.08], "above_valence_edge_in_r2scan_ev": {"mean": 1.01, "standard_deviation": 0.2, "sites": 6}, "notes_on_hse06": ["At 1 of the 6 sites it lies above the conduction edge, so charge −2 is at best metastable."]}], "vertical_levels": [{"from_charge": "+1", "to_charge": "0", "above_valence_edge_in_hse06_ev": {"mean": 2.93, "standard_deviation": 0.36, "sites": 3}, "below_conduction_edge_in_hse06_ev": {"mean": -0.61, "standard_deviation": 0.41, "sites": 3}, "above_valence_edge_by_site_in_hse06_ev": [3.19, 3.08, 2.52, null, null, null], "notes_on_hse06": ["At 3 of the 6 sites it lies within the conduction band.", "At 3 of the 6 sites there is no value, as a carrier lay away from the defect, the orbital nearest the gap wasn't the defect's, the changed state wasn't found on it, or a calculation failed. The mean leaves such sites out."]}, {"from_charge": "0", "to_charge": "+1", "above_valence_edge_in_hse06_ev": {"mean": 0.22, "standard_deviation": 0.17, "sites": 3}, "below_conduction_edge_in_hse06_ev": {"mean": 2.08, "standard_deviation": 0.16, "sites": 3}, "above_valence_edge_by_site_in_hse06_ev": [0.2, null, null, 0.06, 0.4, null], "notes_on_hse06": ["At 3 of the 6 sites there is no value, as a carrier lay away from the defect, the orbital nearest the gap wasn't the defect's, the changed state wasn't found on it, or a calculation failed. The mean leaves such sites out."]}, {"from_charge": "−1", "to_charge": "−2", "above_valence_edge_in_hse06_ev": {"mean": 3.26, "standard_deviation": 0.13, "sites": 5}, "below_conduction_edge_in_hse06_ev": {"mean": -0.96, "standard_deviation": 0.04, "sites": 5}, "above_valence_edge_by_site_in_hse06_ev": [3.35, 3.12, 3.4, 3.13, null, 3.31], "notes_on_hse06": ["At 5 of the 6 sites it lies within the conduction band.", "At 1 of the 6 sites there is no value, as a carrier lay away from the defect, the orbital nearest the gap wasn't the defect's, the changed state wasn't found on it, or a calculation failed. The mean leaves such sites out."]}, {"from_charge": "−2", "to_charge": "−1", "above_valence_edge_in_hse06_ev": {"mean": 0.36, "standard_deviation": 0.12, "sites": 3}, "below_conduction_edge_in_hse06_ev": {"mean": 2.0, "standard_deviation": 0.15, "sites": 3}, "above_valence_edge_by_site_in_hse06_ev": [0.43, null, null, null, 0.43, 0.21], "notes_on_hse06": ["At 3 of the 6 sites there is no value, as a carrier lay away from the defect, the orbital nearest the gap wasn't the defect's, the changed state wasn't found on it, or a calculation failed. The mean leaves such sites out."]}], "u_by_charge_in_hse06_ev": {"0": {"mean": 0.92, "standard_deviation": 0.39, "sites": 6}, "−1": {"mean": -0.83, "standard_deviation": 0.38, "sites": 6}}, "states_in_hse06": [{"charge": "+1", "sites_by_where_its_carriers_lie": {"on or beside the defect": 6}, "sites_where_it_is_the_lowest_of_the_charges_tried_somewhere_in_the_gap": 6, "sites_by_unpaired_electrons": {"1": 6}, "sites_by_element_with_most_spin": {"O": 6}, "sites_with_a_new_bond_between_anions": {"O–O": 6}, "formation_energy_in_hse06_ev": {"mean": -0.33, "standard_deviation": 0.53, "sites": 6}, "formation_energy_in_r2scan_ev": {"mean": 0.39, "standard_deviation": 0.5, "sites": 6}}, {"charge": "0", "sites_by_where_its_carriers_lie": {"on or beside the defect": 6}, "sites_where_it_is_the_lowest_of_the_charges_tried_somewhere_in_the_gap": 6, "sites_by_unpaired_electrons": {"0": 6}, "sites_with_a_new_bond_between_anions": {"O–O": 6}, "formation_energy_in_hse06_ev": {"mean": 1.14, "standard_deviation": 0.25, "sites": 6}, "formation_energy_in_r2scan_ev": {"mean": 0.97, "standard_deviation": 0.21, "sites": 6}}, {"charge": "−1", "sites_by_where_its_carriers_lie": {"on or beside the defect": 6}, "sites_where_it_is_the_lowest_of_the_charges_tried_somewhere_in_the_gap": 0, "sites_by_unpaired_electrons": {"1": 6}, "sites_by_element_with_most_spin": {"O": 6}, "formation_energy_in_hse06_ev": {"mean": 3.52, "standard_deviation": 0.29, "sites": 6}, "formation_energy_in_r2scan_ev": {"mean": 2.24, "standard_deviation": 0.29, "sites": 6}}, {"charge": "−2", "sites_where_it_is_the_lowest_of_the_charges_tried_somewhere_in_the_gap": 5, "sites_by_unpaired_electrons": {"0": 6}, "formation_energy_in_hse06_ev": {"mean": 5.08, "standard_deviation": 0.28, "sites": 6}, "formation_energy_in_r2scan_ev": {"mean": 2.99, "standard_deviation": 0.35, "sites": 6}}], "film": {"cells": 6, "atoms_in_a_cell": {"O": 70, "Sn": 35}, "atoms_of_all_its_cells_by_number_of_bonds_in_r2scan": {"O": {"2": 32, "3": 369, "4": 19}, "Sn": {"5": 31, "6": 161, "7": 18}}, "density_in_r2scan_rvv10_g_per_cm3": 6.65, "static_dielectric_constant_in_r2scan": 14.85, "electronic_dielectric_constant_in_r2scan": 4.44, "gap_in_hse06_ev": 2.31, "gap_in_r2scan_ev": 1.22, "cells_found_to_trap_one_hole_stably_with_nothing_added_in_hse06": "6 of 6", "level_of_that_hole_above_valence_edge_in_hse06_ev": {"mean": 0.95, "standard_deviation": 0.16, "sites": 6}, "cells_found_to_trap_one_electron_stably_with_nothing_added_in_hse06": "0 of 6"}, "run_times": ["a batch of r²SCAN relaxations in our DFT code, 166 runs (105 to 106 atoms): 14 to 1,405 s each on 16 vCPUs (AMD EPYC, Intel Xeon).", "a batch of r²SCAN single points in our DFT code, 6 runs (105 atoms): 9 to 14 s each on 16 vCPUs (AMD EPYC).", "a batch of HSE06 relaxations in our DFT code, 54 runs (2 to 106 atoms): 22 to 1,402 s each on 16 vCPUs (AMD EPYC).", "a batch of HSE06 single points in our DFT code, 12 runs (105 to 106 atoms): 34 to 1,035 s each on 16 vCPUs (AMD EPYC)."]}